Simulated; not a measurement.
{"material": "amorphous Al₇₉La₁₄B₇ oxynitride with 10% N", "nominal_atomic_percent": {"Al": 32.53, "B": 2.88, "La": 5.76, "N": 5.88, "O": 52.94}, "how_its_cells_were_made": "The learned potential PET-MAD-S 1.6 cooled 6 melts of about 102 atoms (starting temperature 3200 to 3700 K) at 89 to 100 K/ps, with its pressure corrected to DFT's, to 45% of their starting temperature, and then to 300 K in a few ps. VASP, in r²SCAN+rVV10 without spin, then relaxed each glass's atoms and volume at 0 K. Springs kept the hot anions from pairing. So fast a quench leaves more disorder than a real glass has, and the composition may really crystallise or unmix.", "cell": "Number 1 of 6. One cell's values scatter about the glass's.", "atoms_in_the_cell": {"Al": 33, "B": 3, "La": 6, "N": 6, "O": 54}, "structure": {"method": "A learned potential's quench, last relaxed in r²SCAN+rVV10 by our DFT code.", "cubic_cell_side_angstrom": 10.685, "positions_angstrom": {"Al": [[2.95, 0.05, 6.99], [3.27, 2.43, 0.28], [10.12, 4.76, 4.38], [4.44, 8.3, 5.28], [8.42, 8.14, 7.23], [7.64, 8.46, 2.53], [1.38, 8.29, 6.03], [7.5, 10.05, 8.97], [5.21, 3.92, 8.91], [2.54, 6.82, 3.34], [7.22, 3.68, 4.42], [5.79, 5.49, 6.6], [1.51, 4.84, 2.02], [3.51, 1.4, 2.95], [1.35, 7.62, 0.46], [10.02, 0.94, 10.41], [1.62, 10.53, 1.86], [1.92, 10.45, 9.85], [9.84, 10.49, 2.89], [8.02, 1.91, 8.15], [10.66, 7.65, 3.12], [10.45, 10.61, 7.4], [6.03, 9.18, 0.22], [8.78, 4.99, 6.94], [2.28, 5.13, 9.82], [7.91, 6.71, 4.65], [0.21, 6.68, 8.46], [5.36, 1.13, 8.6], [4.85, 2.35, 5.83], [4.79, 9.36, 3.02], [7.71, 4.46, 9.88], [6.73, 7.01, 9.34], [9.03, 7.57, 0.12]], "B": [[9.0, 2.09, 3.54], [3.43, 4.19, 7.28], [9.94, 3.57, 0.52]], "La": [[3.8, 7.77, 8.46], [6.65, 1.91, 1.0], [1.23, 2.35, 4.81], [5.36, 5.57, 1.94], [0.43, 2.99, 8.04], [7.5, 0.01, 5.27]], "N": [[1.22, 6.77, 2.02], [7.38, 5.2, 5.68], [4.75, 3.95, 6.78], [5.83, 10.59, 9.85], [6.2, 9.4, 1.95], [8.97, 3.42, 3.94]], "O": [[1.52, 7.39, 7.55], [4.18, 2.44, 9.45], [9.01, 9.59, 7.99], [1.41, 7.34, 4.58], [2.29, 3.71, 6.81], [9.3, 6.61, 7.62], [10.55, 2.63, 10.36], [6.21, 5.57, 8.37], [8.41, 0.96, 9.72], [0.73, 5.11, 9.02], [3.53, 4.88, 8.58], [6.02, 4.29, 10.55], [6.52, 2.27, 5.28], [9.93, 1.15, 4.06], [0.09, 9.38, 6.19], [0.36, 0.21, 9.14], [10.37, 0.28, 1.27], [2.24, 1.04, 0.28], [0.99, 4.37, 3.69], [6.97, 0.5, 7.58], [5.4, 7.55, 10.37], [3.44, 10.35, 2.57], [3.23, 5.31, 2.76], [6.86, 8.24, 8.12], [8.06, 6.19, 10.2], [9.46, 1.47, 7.15], [4.36, 2.2, 1.65], [6.25, 3.93, 2.99], [3.06, 9.13, 6.11], [10.25, 4.44, 6.17], [6.47, 2.63, 8.67], [2.58, 6.79, 10.2], [8.54, 3.55, 0.46], [0.58, 9.41, 3.0], [3.69, 1.96, 4.58], [4.0, 7.81, 3.6], [1.75, 1.45, 2.79], [9.6, 6.45, 4.12], [8.05, 1.42, 2.77], [9.21, 7.81, 1.82], [4.4, 1.06, 7.04], [7.85, 8.14, 5.63], [4.8, 6.95, 6.31], [8.6, 3.87, 8.35], [5.4, 9.65, 4.7], [1.81, 9.29, 0.48], [6.95, 6.98, 3.22], [10.6, 7.54, 10.02], [8.58, 9.51, 3.55], [10.62, 4.43, 1.25], [2.5, 4.05, 0.48], [1.43, 0.9, 6.84], [7.82, 8.79, 10.39], [2.98, 9.97, 8.59]]}}, "density": {"method": "The volume that VASP's r²SCAN+rVV10 gave after the learned potential's quench.", "known_error": "It was 4% from the measured density (root mean square) in 45 oxide glasses and dense films.", "g_per_cm3": 3.68}, "thermal_conductivity": {"method": "Calculated by the harmonic theory of Allen and Feldman, in r²SCAN+rVV10 without spin, by our plane-wave PAW DFT code. That relaxed the cell's atoms again at its volume, to 0.003 eV/Å, and found its force constants by perturbation theory, at 500 eV and Γ. They were interpolated to 4×4×4 wavevectors, with the long-ranged forces of the Born charges. A mode's diffusivity sums its couplings to the others by the heat flux, and we gave that sum's delta function a Gaussian's standard deviation of 1.4 meV, which is four spacings of the lower half of the modes. The modes have Bose–Einstein statistics, and the structure is frozen at every temperature. Anharmonicity, the long free paths of sound waves, any electrons' heat and a film's interfaces are left out.", "known_error": "It usually reads low, and it failed its check on films. For about 55 bulk oxide glasses at room temperature, it gave a median 0.8 of the measured value, and 0.65 to 1.1 for eight in ten. About a quarter of those were measured as diffusivities, which we multiplied by our own heat capacities. For 19 oxide and nitride films the median was 0.8 too, but that range was 0.5 to 1.6, and it predicted the changes between one laboratory's films no better than assuming none. In–Zn and In–Ga–Zn oxides read 0.45 to 0.75, and no oxide of Hf or Zr could be checked. Other temperatures are nearly unchecked, and the cold values can be much lower still, as Si₃N₄'s was at 100 K.", "at_300_k_w_per_m_k": 1.06, "along_x_y_and_z_at_300_k_w_per_m_k": [0.998, 1.08, 1.08], "by_temperature_w_per_m_k": {"100 K": 0.435, "150 K": 0.666, "200 K": 0.838, "250 K": 0.964, "300 K": 1.06, "400 K": 1.17, "500 K": 1.24, "600 K": 1.28}}, "dielectric_response": {"method": "Perturbation theory in r²SCAN+rVV10 by our DFT code, on a shifted 2×2×2 mesh, with the ions' part from the harmonic modes at Γ. One soft mode can dominate that part in a cell.", "known_error": "These weren't themselves checked against measurements. In 356 oxide cells both constants were a median 2% above those of a method in VASP, whose static constant erred by about 25% against measured oxides. That one was 1.6 to 1.8 times too high for five of nine films with much La or Zr, and only 0.4 to 0.6 of the four highest measured constants, those of Nb₂O₅, SrTa₂O₆, LaLuO₃ and a bismuth borate.", "electronic_dielectric_constant": 3.14, "static_dielectric_constant": 12.9, "mean_born_charges_e": {"Al": 2.7, "B": 2.09, "La": 4.01, "N": -2.19, "O": -1.97}}, "run_times": ["r²SCAN+rVV10 relaxation, perturbation theory with a field and Allen–Feldman sums in our DFT code (102 atoms): 337 s on 16 vCPUs (AMD EPYC)."]}